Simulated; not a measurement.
{"formula": "Co3Si", "space_group": "P6_3/mmc", "property": "phonon-limited electrical resistivity", "method": {"name": "An attempt at harmonic phonons and their coupling to the electrons by linear response in r²SCAN, without spin–orbit coupling, and then at the Boltzmann equation, whose result our own script scales to the converged plasma energy", "program": "dft", "known_error": "In our tests it gave 0.35 to 1.6 times the measured resistivities of 37 compounds, and typically 0.85 times."}, "notes": ["The remaining notes are on the crystal's structure and ground state.", "A real form can lie above another if it is made at high pressure or temperature. DFT can also misrank two forms, as r²SCAN puts rutile above anatase, and hcp Co above bcc.", "r²SCAN puts the magnetic metals Cr, Fe and Co too low in energy beside many of their compounds, so one that has been made can seem unstable, most of all where that element is among its competing phases.", "r²SCAN can give a metal moments that are too large, or that the real one lacks, and can choose the wrong order."], "caution": "Some of these results are doubtful; see the notes after them.", "values": {"resistivity_300K_microohm_cm": null}, "structure": {"cell": {"a": 4.908, "c": 4.06}, "sites": [["Co", "6h", 0.8311, 0.6622, 0.25], ["Si", "2c", "1/3", "2/3", 0.25]], "relaxed_in": "r²SCAN", "starting_structure": "a calculated one from the Materials Project"}, "ground_state": {"method": "r²SCAN", "program": "dft", "energy_above_hull_meV_per_atom": 96, "magnetic_order": "ferromagnetic"}, "notes_on_the_results": {"notes": ["No value is given. The ground state has moments, which a run in PBEsol didn't keep, and this calculation is of the crystal without them.", "The run's numbers follow all the same. They may be far off.", "The DFT code relaxed the crystal again in r²SCAN, where its volume is 4.3% smaller and its cell's proportions change by 3%. Linear response gave its harmonic phonons and their coupling to the electrons, on a mesh that stands for a supercell 12 Å wide. The electrons' smearing of 0.4 eV, with which the phonons were calculated, can hide a weak charge-density wave. For the sums over the Fermi surface, the phonons and their coupling were interpolated onto a much denser mesh.", "By the Boltzmann equation, phonons give a perfect crystal 37.9 μΩ cm at 300 K, as the inverse of its mean conductivity. It is 55.0 in the plane of a and b, and 23.4 along c.", "Carriers, in r²SCAN: a plasma energy of 3.20 eV, 1.18 states per eV per atom at the Fermi level, and a root mean square speed of 0.18 × 10⁶ m/s. The plasma energy is a root mean square over directions. It is 2.52 in the plane of a and b, and 4.25 along c. The density of states is averaged over much less than 0.1 eV, and a mean over that range differs from it.", "Scattering: λ = 0.38, and λ_tr = 0.40 with each collision counted by how much it turns the current. Half of λ_tr comes from phonons under 27.4 meV. The lifetime, by Drude's formula, is 12.6 fs.", "In μΩ cm, the resistivity is 1207 λ_tr over the square of the plasma energy in eV, times 0.90 for how fully 300 K excites the phonons, and times 0.90 for the rest: the current favours the states that scatter least, and the bands change within kT of the Fermi level. With only the temperature and the phonons' excitation changed, as in Ziman's formula, it rises by 0.401% per K at 300 K, and falls to 3.3 μΩ cm at 77 K, where that formula errs high. Half of the resistivity at 77 K comes from phonons under 23.0 meV.", "The mean free path, weighted by the current, is 3.83 nm. A square wire 8 nm wide along c, the best of three directions at right angles, would have 25.9 μΩ cm, if its walls scatter every electron diffusely. Wires in other directions may differ: in our two tests on cubic metals, they gave up to 7% more in NiAl, and about twice as much in ReO₃.", "By Drude's formula, the resistivity is scaled from the plasma energy on the Fermi surface's mesh to the converged one. The mean free path isn't scaled, and its change with the mesh isn't given. With an eighth of the points on the mesh for the Fermi surface, the resistivity comes out 7% lower, and changes by up to 12% along single directions, and the wire's differs by 12%. That is usually mostly the coarser mesh's own error, and no error bar. The full mesh's density of states is within 3% of the converged one. The phonons' own mesh wasn't refined. The phonons were calculated directly at none of the wavevectors that would double the primitive cell, so an instability there could be missed.", "The Fermi level lies on a narrow peak, where the density of states is 26% above its mean over about 0.2 eV either way. The smeared phonons don't feel that peak, and scattering would wash it out, so λ may be too high. Spin fluctuations are left out, and if they are strong here they would add to the resistivity.", "The remaining notes are on the crystal's structure and ground state.", "The crystal lies 96 meV per atom above another structure of this formula, one built by analogy with a form of Fe₃Si, in space group Fm-3m."]}, "run_times": {"this_property": ["r²SCAN single point, 2 runs (8 atoms): 5 s (150 k-points) and 14 s (1,300 k-points) on 4 vCPUs (AMD EPYC).", "r²SCAN relaxation (8 atoms, 576 k-points, 6 steps): 13 s on 4 vCPUs (AMD EPYC).", "r²SCAN DFPT electron–phonon coupling with its ground state, Boltzmann resistivity and Eliashberg equations (8 atoms, 9×9×9 k-mesh, 3×3×3 q-mesh, 22×22×22 fine k- and q-mesh): 73 min on 60 vCPUs (Intel Xeon).", "Together these used 73 vCPU-hours."]}}